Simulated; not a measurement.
{"formula": "Ba(OH)2·H2O", "space_group": "Pmc2_1", "property": "band gap under pressure", "method": {"name": "r²SCAN+rVV10, from cells of slightly less and more volume with the shape and atoms relaxed, at 0 K", "program": "dft", "known_error": "In our tests of r²SCAN on nine mostly stiff crystals without moments, the gap's dE/d ln V was on average 1.0 eV from the measured one and its dE/dP 7 meV per GPa, though a soft crystal's error per GPa can be many times that."}, "notes": ["Its molecules, chains or layers are only weakly bound to one another, so the modulus, and any slope per GPa, is rough.", "The remaining notes are on the crystal's structure and ground state.", "The gap in r²SCAN+rVV10 is typically 20 to 30% too narrow, by our tests."], "values": {"gap_slope_with_pressure_meV_per_GPa": 56.9, "gap_slope_with_log_volume_eV": -2.24, "least_direct_gap_slope_with_log_volume_eV": -2.34, "hydrostatic_bulk_modulus_GPa": 39.4}, "structure": {"cell": {"a": 3.914, "b": 6.259, "c": 6.77}, "sites": [["Ba", "2a", 0, 0.1503, 0], ["O", "2a", 0, 0.2925, 0.3934], ["O", "2b", 0.5, 0.0613, 0.7176], ["O", "2b", 0.5, 0.4717, 0.0336], ["H", "2b", 0.5, 0.1916, 0.6407], ["H", "2b", 0.5, 0.4843, 0.1759], ["H", "4c", 0.2004, 0.3732, 0.448]], "relaxed_in": "r²SCAN+rVV10", "starting_structure": "a calculated one from the Materials Project"}, "ground_state": {"method": "r²SCAN+rVV10", "program": "dft", "energy_above_hull_meV_per_atom": 0, "band_gap_eV": 4.91, "magnetic_order": "none"}, "notes_on_the_results": {"notes": ["With 2% less and more volume (steps of 0.02 in ln V), and the shape and atoms relaxed, the pressure changes by +0.81 and −0.77 GPa, which is a bulk modulus of 39.4 GPa. Each 1% of volume changes a by 0.01%, b by 0.35% and c by 0.64%.", "The r²SCAN+rVV10 gap changes by +45 meV when squeezed and by −44 meV when stretched, so dE/d ln V is −2.24 eV and dE/dP is 56.9 meV per GPa.", "The least direct gap changes by +46 meV when squeezed and by −47 meV when stretched, so its dE/d ln V is −2.34 eV and its dE/dP is 59.3 meV per GPa."]}, "run_times": {"this_property": ["r²SCAN+rVV10 relaxation in a fixed cell, 8 runs (16 atoms, 224 k-points): from 11 s (2 steps) to 27 s (5 steps) on 16 vCPUs (AMD EPYC), summing to 2.0 min.", "r²SCAN+rVV10 single point with band energies, 3 runs (16 atoms, 54 k-points, bands at 57 k-points): 8 s each on 16 vCPUs (AMD EPYC), summing to 24 s.", "Together these used 38 vCPU-minutes."]}}